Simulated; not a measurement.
{"formula": "BiCdPuO6", "space_group": "P-31c", "property": "relaxed structure and formation energy", "method": {"name": "r²SCAN+U (U = 1 eV on Pu)", "program": "dft", "known_error": "On 18 oxides and halides of Np and Pu in our tests, each left out of the fit of its elements' energies, it missed measured formation enthalpies by 0.04 eV per atom on average, but, partly against estimated enthalpies, it put some halides 0.05 to 0.27 too low."}, "notes": ["A learned potential took the relaxation's first steps, and DFT finished it. No distortion of lower symmetry was looked for, except any that an order of spins or orbitals brings, so the crystal may be unstable against one.", "The values with spin–orbit coupling rest on a further run, with no atom moved and the spins started along c. All the others leave it out. Without spin–orbit coupling, the formation energy of a compound of Pb or Bi is probably too low.", "The hull is built from a list of measured and predicted phases of these elements, in the same method. Most of those were relaxed by a learned potential and then loosely by DFT, which in a few left the potential's cell as it was.", "The energies of the metals with a U, and of O₂, F₂ and Cl₂, each have a shift that is fitted to measured formation enthalpies.", "The density takes Pu's mass number as 244.", "The formation energy is relative to rhombohedral Bi, hcp Cd, Pu's fitted energy and O₂'s fitted energy.", "Our list of phases has no other structure of this formula, so none was compared.", "The moments on plutonium are the spins alone, without the orbital moment, which opposes the spin and is usually as large or larger. The real moments on plutonium, and their order, may be quite different, or they may vanish.", "Plutonium has no stable isotope, so this crystal is radioactive.", "Its gap is called direct or indirect in the zone of the magnetic cell, which is twice as large as the crystal's primitive cell and folds its bands.", "The formation energy isn't corrected for spin–orbit coupling.", "In our tests on NpO₂ and PuO₂, the gap in r²SCAN+U was 0.9 to 1.4 eV too narrow (against the measured gaps in McCleskey et al., J. Appl. Phys. 113, 013515, 2013).", "With spin–orbit coupling a gap in r²SCAN+U is usually too narrow, so it needn't be nearer the real one than the gap without.", "r²SCAN+U can choose the wrong magnetic order, or give one to a crystal that really has none."], "caution": "Some of these results are doubtful; see the notes after them.", "values": {"formation_energy_eV_per_atom": -1.735, "energy_above_hull_meV_per_atom": 179, "band_gap_eV": 1.62, "gap_is_direct": false, "least_direct_gap_eV": 1.64, "density_g_per_cm3": 8.36, "volume_Å3_per_atom": 14.61, "magnetic_order": "antiferromagnetic", "kind_of_order_is_decided_in_this_method": true, "net_moment_μB_per_formula_unit": 0.0, "band_gap_with_spin_orbit_eV": 1.39, "dimensions_of_bonding": 3, "is_polar": false, "nearest_neighbours_Å": {"Pu–O": 2.01, "Bi–O": 2.34, "Cd–O": 2.36}, "neighbours": {"Bi": "6 O at 2.34 Å [BiO₆ octahedron, angles 73 to 100°]", "Cd": "6 O at 2.36 Å [CdO₆ octahedron, angles 83 to 97°]", "Pu": "6 O at 2.01 Å [PuO₆ octahedron, angles 85 to 94°]", "O": "1 Pu at 2.01 Å, 1 Bi at 2.34 Å and 1 Cd at 2.36 Å"}, "shortest_distances_of_other_pairs_Å": {"Bi–Pu": 3.34}, "lowest_mixture_of_other_formulas": [{"formula": "Bi2Cd4O9", "space_group": "P-3c1", "share_of_atoms": 0.417, "formation_energy_eV_per_atom": -1.223, "structure_is_from": "Alexandria"}, {"formula": "PuO2", "space_group": "Fm-3m", "share_of_atoms": 0.333, "formation_energy_eV_per_atom": -3.613, "structure_is_from": "the Materials Project"}, {"formula": "BiO2", "space_group": "C2/c", "share_of_atoms": 0.167, "formation_energy_eV_per_atom": -1.199, "structure_is_from": "the Materials Project"}, {"formula": "O2", "share_of_atoms": 0.083}], "energy_above_that_mixture_meV_per_atom": 179}, "structure": {"cell": {"a": 5.792, "c": 9.048}, "sites": [["Bi", "2c", "1/3", "2/3", 0.25], ["Cd", "2b", 0, 0, 0], ["Pu", "2d", "2/3", "1/3", 0.25], ["O", "12i", 0.0428, 0.3722, 0.6302]], "relaxed_in": "r²SCAN+U (U = 1 eV on Pu)", "before_relaxation": {"source": "a calculated one from the Alexandria database", "space_group": "P-31c", "cell": {"a": 5.83, "c": 9.316}, "sites": [["Bi", "2c", "1/3", "2/3", 0.25], ["Cd", "2b", 0, 0, 0], ["Pu", "2d", "2/3", "1/3", 0.25], ["O", "12i", 0.0424, 0.3727, 0.632]]}}, "notes_on_the_results": {"notes": ["The lowest orders that were compared lie within 1 meV per magnetic atom of each other, so in this method the crystal would order only below about 10 K, if at all, unless other pairs of spins couple more strongly.", "Through its 6 O, Bi shares edges with 3 Pu, and corners with 6 Cd. Through its 6 O, Cd shares corners with 6 Bi and 6 Pu. Through its 6 O, Pu shares edges with 3 Bi, and corners with 6 Cd.", "Occupations of the f shells' natural orbitals, out of 1 for each spin, with U = 1 eV on Pu: Pu, majority 0.99, 0.52 × 2, 0.49, 0.25, 0.23 × 2 and minority 0.35, 0.34 × 2, 0.20, 0.19 × 2, 0.00. These 5f orbitals are found without spin–orbit coupling, which would mix them, so the real states are combinations of them.", "The electrons with a U may settle in several states, and this is the lowest that a search found in this cell.", "Its band edges weren't searched for again with spin–orbit coupling, so its gap with that may be too wide."]}, "run_times": {"relaxation_and_ground_state": ["The learned potential PET-OMat, first guess at the structure, which DFT may not use (18 atoms): 13 s on 4 vCPUs (AMD EPYC).", "r²SCAN+U single point, 8 runs: from 22 s (18 atoms, 48 k-points, light settings) to 1.8 min (36 atoms, 12 k-points, spin-polarised, light settings) on 4 vCPUs (Intel Xeon), summing to 6.9 min.", "r²SCAN+U single point, 8 runs (spin-polarised): from 11 s (36 atoms, 24 k-points, light settings) to 2.5 min (36 atoms, 96 k-points) on 16 vCPUs, summing to 6.0 min.", "r²SCAN+U search for the lowest filling of the orbitals, 2 runs (spin-polarised, light settings): 57 s (36 atoms, 6 k-points) and 2.9 min (18 atoms, 12 k-points) on 4 vCPUs (Intel Xeon).", "r²SCAN+U relaxation (18 atoms, 48 k-points, spin-polarised, 5 steps): 22 s on 16 vCPUs (AMD EPYC).", "r²SCAN+U single point with band energies, 4 runs (36 atoms, spin-polarised): from 67 s (12 k-points, bands at 16 k-points) to 5.1 min (96 k-points, bands at 76 k-points) on 16 vCPUs, summing to 12 min.", "r²SCAN+U+SOC single point with band energies (36 atoms, 12 k-points, bands at 16 k-points): 9.0 min on 16 vCPUs (Intel Xeon).", "Together these used 8.2 vCPU-hours."]}}